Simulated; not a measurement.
{"formula": "RbCu2VS4", "space_group": "Ama2", "property": "Seebeck coefficient against doping and temperature", "of": {"carriers": "holes"}, "method": {"name": "Boltzmann equation at a constant relaxation time, on HSE06's bands with spin–orbit coupling, as our own script fitted them to its levels and r²SCAN's", "program": "The DFT code and BoltzTraP2 26.3.1", "known_error": "In our only tests with gaps over 1 eV in r²SCAN, on three oxides and TiCoSb, whose gaps reach 2.2 eV, it fell short of all 14 measured coefficients, typically by a third."}, "notes": ["BoltzTraP2 interpolated the bands from 117 k-points that symmetry leaves distinct, and misses further points near the edges by about 3 meV.", "Each mass is that of one parabolic band with as many holes and the same conductivity or Seebeck coefficient.", "The values without an axis are for grains of all orientations side by side.", "While one sign of carrier conducts, the coefficient depends on how the relaxation time changes with energy, and not on its length. The second set of values has scattering in proportion to the density of states, which in doped crystals missed measurements by more, nearly always falling short, and sometimes had the wrong sign.", "Doping only moves the Fermi level in the static crystal's bands, which is crude at 10²¹ per cm³. Phonon drag and polarons are left out, and whether the crystal can be so doped or so heated isn't calculated.", "The remaining notes are on the crystal's structure and ground state.", "r²SCAN puts Cu's and Ag's filled d levels too high, so such a compound's gap is typically 0.6 to 1.1 eV too narrow, and can close."], "caution": "Some of these results are doubtful; see the notes after them.", "structure": {"cell": {"a": 7.404, "b": 18.397, "c": 5.391}, "sites": [["Rb", "4b", 0.25, 0.1826, 0], ["Cu", "4a", 0, 0, 0.2629], ["Cu", "4b", 0.25, 0.396, 0.2464], ["V", "4b", 0.25, 0.3934, 0.7468], ["S", "4b", 0.25, 0.2991, 0.5096], ["S", "4b", 0.25, 0.4927, 0.5137], ["S", "8c", 0.0095, 0.3942, 0.9814]], "relaxed_in": "r²SCAN", "starting_structure": "a measured one from the Crystallography Open Database"}, "values": {"net_doping_per_cm3": [1e+18, 1e+19, 1e+20, 1e+21], "seebeck_coefficient_microvolt_per_K": {"300 K": [615, 418, 234, 114], "600 K": [740, 542, 347, 168], "900 K": [785, 587, 389, 195]}, "seebeck_coefficient_with_scattering_by_density_of_states_microvolt_per_K": {"300 K": [532, 335, 147, 49], "600 K": [656, 459, 267, 126], "900 K": [736, 538, 343, 173]}, "seebeck_coefficient_by_axis_microvolt_per_K": {"a": {"300 K": [609, 412, 232, 135], "600 K": [756, 558, 364, 186], "900 K": [800, 601, 404, 208]}, "b": {"300 K": [568, 372, 196, 96], "600 K": [694, 496, 303, 124], "900 K": [736, 538, 341, 146]}, "c": {"300 K": [623, 426, 239, 106], "600 K": [736, 538, 342, 161], "900 K": [780, 582, 384, 191]}}, "conductivity_over_relaxation_time_1e18_per_ohm_m_s": {"300 K": [0.018, 0.18, 1.7, 14], "600 K": [0.014, 0.14, 1.4, 13], "900 K": [0.013, 0.12, 1.2, 12]}, "conductivity_over_relaxation_time_by_axis_1e18_per_ohm_m_s": {"a": {"300 K": [0.016, 0.16, 1.5, 12], "600 K": [0.013, 0.13, 1.3, 13], "900 K": [0.013, 0.13, 1.2, 12]}, "b": {"300 K": [0.004, 0.039, 0.33, 2.0], "600 K": [0.0022, 0.022, 0.21, 1.6], "900 K": [0.0015, 0.015, 0.15, 1.2]}, "c": {"300 K": [0.035, 0.34, 3.3, 27], "600 K": [0.027, 0.27, 2.7, 24], "900 K": [0.023, 0.23, 2.3, 22]}}, "fermi_level_below_the_valence_band_top_eV": {"300 K": [-0.12, -0.06, 0.01, 0.1], "600 K": [-0.31, -0.19, -0.07, 0.08], "900 K": [-0.52, -0.34, -0.16, 0.04]}, "conductivity_mass_in_electron_masses": {"300 K": [1.5, 1.6, 1.6, 2.0], "600 K": [2.0, 2.0, 2.0, 2.2], "900 K": [2.3, 2.3, 2.3, 2.4]}, "seebeck_mass_in_electron_masses": {"300 K": [2.6, 2.6, 2.8, 4.2], "600 K": [3.4, 3.4, 3.4, 3.6], "900 K": [3.2, 3.2, 3.2, 3.1]}, "highest_power_factor_over_relaxation_time_1e10_W_per_m_K2_s": {"300 K": 18, "600 K": 36, "900 K": 45}, "doping_at_that_power_factor_per_cm3": {"300 K": 1e+21, "600 K": 1e+21, "900 K": 1e+21}, "seebeck_coefficient_at_that_power_factor_microvolt_per_K": {"300 K": 114, "600 K": 168, "900 K": 195}, "gap_of_these_bands_eV": 2.13}, "ground_state": {"method": "r²SCAN", "program": "dft", "energy_above_hull_meV_per_atom": 0, "magnetic_order": "none"}, "notes_on_the_results": {"notes": ["The bands are r²SCAN's, corrected by a fit to HSE06's own levels at 48 k-points. Near the edges the fit misses a point that is left out of it by about 10 meV, on average.", "The bands have a gap of 2.13 eV, against a gap of 1.27 eV in r²SCAN with spin–orbit coupling.", "Within 0.3 eV of their top, the valence bands have maxima at the zone-boundary point k = (0, 0.5, 0.5) (2 valleys), at the zone-boundary point k = (0, 1, 0) (one valley, 0.08 eV lower), at a point near k = (0.15, 0, 0.5) (2 valleys, in one spin–orbit branch, 0.08 eV lower), at the zone-boundary point k = (0, 0.5, 0.5) (one valley, in one spin–orbit branch, 0.10 eV lower) and further off at other points. Here k is in the reciprocal axes of the conventional cell. Near the conduction band's bottom the fit misses one of HSE06's own levels by 72 meV. Valleys with a barrier of under 15 meV between them count as one. Where the coupling parts the spins, a valley that is named for a point may lie beside it.", "The highest power factor is sought among the dopings of 10¹⁷ to 10²¹ per cm³ that give the coefficient the carriers' own sign, and leave the Fermi level within 0.5 eV of the gap. At 300, 600 and 900 K it is still rising at one of those limits."]}, "run_times": {"this_property": ["r²SCAN+SOC single point with band energies, 5 runs (16 atoms, 36 k-points): from 21 s (bands at 4 k-points) to 78 s (bands at 64 k-points) on 16 vCPUs (AMD EPYC), summing to 3.5 min.", "Gaussian-process model of a hybrid's correction to the bands, 4 runs: 2 to 4 s each on 4 vCPUs (Intel Xeon), summing to 10 s.", "HSE06+SOC single point with band energies, 6 runs (16 atoms, 15 k-points, light settings): from 83 s to 2.3 min (both of those: bands at 6 k-points) on 32 vCPUs, summing to 11 min.", "BoltzTraP2, band interpolation and Boltzmann transport (16 atoms, 32 bands, 117 irreducible k-points): 6 s on 4 vCPUs (Intel Xeon).", "BoltzTraP2, band interpolation and search for valleys (16 atoms, 32 bands, 117 irreducible k-points): 3 s on 4 vCPUs (Intel Xeon).", "Together these used 6.8 vCPU-hours."]}}